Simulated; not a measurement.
{"formula": "C16H14Cl2N4OZn", "space_group": "P-1", "property": "orbital make-up of the electronic states", "method": {"name": "r²SCAN+rVV10, with Löwdin's projections of the states", "program": "our DFT code", "known_error": "In our tests on 61 crystals, our DFT code and VASP agreed within 0.05 eV on a centre and 1 point on a share nine times in ten, but another choice of orbitals often changes a share by 10 to 60% of itself, and typically moves a centre by 0.1 eV, or by 0.3 for an early metal's d and 0.7 for a metal's p."}, "notes": ["Our DFT code projects the states on free atoms' orbitals, made orthogonal by Löwdin's method, and our own script averages over energy, so counts and shares are approximate.", "A shell's centre is the mean energy of the middle 80% of its filled states, over all its element's atoms, and its marks are the means around their 10% and 90% points. Its count includes its share of the bonds, so a formally empty shell has one too.", "In our tests against measurement (in arXiv:1505.05245 and arXiv:2007.11150), r²SCAN put the d states of Zn and Cd 1.6 to 3.2 eV too high.", "Energies are from the valence-band top, and states are counted down to −12 eV, or −17 for Zn 3d. A shell may have gaps between its marks, so its centre is a mean and needn't be a level. Weight in a distant band can pull a mark far out, and the centre too.", "The shares of the highest filled and the lowest empty state are means over any states that are degenerate with them. Those within 0.3 eV can differ, since a flatter band nearby can outweigh that state.", "The rest of the states lies in shells that aren't named, such as most elements' outer s, or in no orbital, as between the atoms. Most metals' empty p shells aren't projected on, so their neighbours' counts and shares take in part of that weight.", "The remaining notes are on the crystal's structure and ground state.", "In a crystal of molecules, the gap in r²SCAN+rVV10 was typically 35 to 45% narrower than by G₀W₀ in our tests."], "caution": "Some of these results are doubtful; see the notes after them.", "structure": {"cell": {"a": 8.149, "b": 8.918, "c": 11.729, "alpha": 96.39, "beta": 96.25, "gamma": 103.82}, "sites": [["Zn", "2i", 0.1792, 0.1468, 0.1441], ["C", "2i", 0.1003, 0.6415, 0.2618], ["C", "2i", 0.1612, 0.5842, 0.3389], ["C", "2i", 0.2351, 0.5156, 0.4321], ["C", "2i", 0.2362, 0.0366, 0.4979], ["C", "2i", 0.2976, 0.1611, 0.5861], ["C", "2i", 0.3109, 0.8678, 0.0548], ["C", "2i", 0.3146, 0.5947, 0.7853], ["C", "2i", 0.3183, 0.031, 0.4001], ["C", "2i", 0.3785, 0.4849, 0.8373], ["C", "2i", 0.4291, 0.0777, 0.8493], ["C", "2i", 0.4439, 0.4602, 0.1523], ["C", "2i", 0.4462, 0.275, 0.5811], ["C", "2i", 0.449, 0.8474, 0.7154], ["C", "2i", 0.4609, 0.1476, 0.3904], ["C", "2i", 0.463, 0.8213, 0.0611], ["C", "2i", 0.4707, 0.7328, 0.5158], ["O", "2i", 0.3232, 0.6299, 0.5291], ["N", "2i", 0.3227, 0.9884, 0.1365], ["N", "2i", 0.4011, 0.3262, 0.1958], ["N", "2i", 0.4496, 0.7056, 0.767], ["N", "2i", 0.4832, 0.0195, 0.1951], ["H", "2i", 0.0461, 0.6918, 0.193], ["H", "2i", 0.1355, 0.4364, 0.4673], ["H", "2i", 0.1239, 0.9455, 0.5037], ["H", "2i", 0.1859, 0.6024, 0.7593], ["H", "2i", 0.1937, 0.8223, -0.0041], ["H", "2i", 0.2302, 0.1702, 0.6603], ["H", "2i", 0.2692, 0.9347, 0.3308], ["H", "2i", 0.3194, 0.4464, 0.4002], ["H", "2i", 0.3059, 0.3807, 0.8648], ["H", "2i", 0.2965, 0.0635, 0.8169], ["H", "2i", 0.3143, 0.8437, 0.6922], ["H", "2i", 0.3446, 0.509, 0.1156], ["H", "2i", 0.4926, 0.7287, 0.0069], ["H", "2i", 0.4959, 0.3677, 0.6529], ["Cl", "2i", 0.0085, 0.8369, 0.7354], ["Cl", "2i", 0.1066, 0.1896, 0.9625]], "relaxed_in": "r²SCAN+rVV10", "starting_structure": "a measured one from the Crystallography Open Database"}, "values": {"filled_shells": {"Zn 3d": {"electrons_per_atom": 10.0, "centre_eV": -5.46, "lower_mark_eV": -6.0, "upper_mark_eV": -3.8}, "C 2p": {"electrons_per_atom": 2.8, "centre_eV": -4.87, "lower_mark_eV": -9.5, "upper_mark_eV": -1.1}, "O 2p": {"electrons_per_atom": 4.2, "centre_eV": -4.69, "lower_mark_eV": -8.7, "upper_mark_eV": -1.1}, "N 2p": {"electrons_per_atom": 3.2, "centre_eV": -5.5, "lower_mark_eV": -10.6, "upper_mark_eV": -1.4}, "H 1s": {"electrons_per_atom": 0.7, "centre_eV": -6.34, "lower_mark_eV": -9.8, "upper_mark_eV": -3.5}, "Cl 3p": {"electrons_per_atom": 5.7, "centre_eV": -1.65, "lower_mark_eV": -3.6, "upper_mark_eV": -1.0}}, "shares_within_0.3_eV_of_the_valence_band_top_percent": {"C 2p": 76, "O 2p": 18, "Cl 3p": 3, "H 1s": 1, "the rest": 1}, "shares_within_0.3_eV_of_the_conduction_band_bottom_percent": {"C 2p": 53, "N 2p": 38, "H 1s": 1, "the rest": 8}, "shares_of_the_highest_filled_state_percent": {"C 2p": 77, "O 2p": 17, "Cl 3p": 3, "H 1s": 1, "the rest": 2}, "shares_of_the_lowest_empty_state_percent": {"C 2p": 51, "N 2p": 39, "H 1s": 1, "the rest": 8}}, "ground_state": {"method": "r²SCAN+rVV10", "program": "our DFT code", "energy_above_hull_meV_per_atom": 321, "magnetic_order": "none"}, "notes_on_the_results": {"notes": ["What a shell has below the lowest energy that is counted, as in the 2s bands of N, O and F, is left out, so its count can be short. That limit may run through a band here, so the marks and centres of N 2p may depend on it."]}, "run_times": {"this_property": ["Our DFT code, r²SCAN+rVV10 single point with density of states (76 atoms, 36 k-points, 245-point k-mesh for the density of states): 6.8 min on 16 vCPUs (Intel Xeon)."]}}